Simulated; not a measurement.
{"formula": "SrPdZnSi2", "space_group": "I-4m2", "property": "optical response and colour of a metal", "method": {"name": "r²SCAN", "program": "dft", "known_error": "In our tests on 21 metals, its reflectance near 633 nm missed the measured one by 4 percentage points in the median, but by 19 to 28 in copper, TiN and AuAl₂, and in an earlier test by 38 in VN."}, "notes": ["The spectrum is that of independent particles, without local fields or spin–orbit coupling. The free electrons' damping isn't calculated, but taken as 0.1 eV. The transitions between bands are smeared by 0.1 eV, and their lifetimes, which would smooth peaks and dips, are left out.", "A reflectance is a flat surface's at normal incidence, and the colour is that of its mirror reflection in daylight. They and ε are means over polarisations. The film is free-standing and has that mean ε, and the sunlight is AM1.5G. The sphere is far smaller than the wavelength, and a value for a range is a mean over photon energy. The dip is the lowest clear local minimum from 390 to 750 nm, and its place is only rough.", "The lowest plasmon is taken as the first energy at which ε₁ rises through zero with an ε₂ under 2, or under 5 if that zero is sharp. The strongest peak of energy loss can lie far higher. Over 8 eV ε₁ often grazes zero, so the plasmon can be many eV wide, and another zero could have counted. Its energy hasn't been tested against measurement."], "values": {"unscreened_plasma_energy_of_free_electrons_eV": 5.15, "least_unscreened_plasma_energy_over_polarisations_eV": 5.03, "polarisation_of_plasmon_and_onset": "none, as they are those of the mean ε", "lowest_plasmon_eV": 14.28, "interband_onset_eV": null, "reflectance_percent": {"450 nm": 42, "550 nm": 41, "633 nm": 35, "650 nm": 35}, "permittivity_at_633_nm": {"ε1": 3.9, "ε2": 9.2}, "dip_in_reflectance": {"wavelength_nm": 670, "reflectance_percent": 35}, "interband_ε2": {"0.5 eV": 24, "0.75 eV": 26, "1 eV": 20, "1.25 eV": 12, "1.5 eV": 8.9, "2 eV": 9.0, "3 eV": 17, "5 eV": 6.5}, "colour_CIELAB": {"L*": 69, "a*": -3, "b*": -4, "C*": 5}, "sunlight_absorbed_by_an_opaque_piece_percent": 47, "daylight_through_a_10_nm_film_percent": 37, "width_of_hyperbolic_range_eV": 0.0, "absorption_of_a_small_sphere_in_water_um2_per_um3": {"400 to 700 nm": 15, "700 to 1350 nm": 11}, "mean_interband_ε2_from_800_to_2500_nm": 19}, "structure": {"cell": {"a": 4.242, "c": 10.266}, "sites": [["Sr", "2a", 0, 0, 0], ["Pd", "2c", 0, 0.5, 0.25], ["Zn", "2d", 0, 0.5, 0.75], ["Si", "4e", 0, 0, 0.3819]], "relaxed_in": "r²SCAN", "starting_structure": "a calculated one from the Open Quantum Materials Database"}, "ground_state": {"method": "r²SCAN", "program": "dft", "energy_above_hull_meV_per_atom": 0, "magnetic_order": "none"}, "notes_on_the_results": {"notes": ["The free electrons' plasma energy is 5.15 eV (5.0 across c and 5.4 along c). The mean ε₁ first rises through zero at 1.71 eV, but with an ε₂ of 8.1 that is too damped to count as a plasmon. The lowest zero that is sharp, or has little loss, is the plasmon at 14.28 eV.", "Up to 8 eV, the mean ε₂ of the transitions between bands has local peaks of 28 at 0.7 eV and 18 at 3.0 eV. It is already over 1 at 0.3 eV, the lowest energy that is looked at, so no onset is given. A clear window, in which it stays under 1 just above the plasmon, is looked for only where the plasmon lies under 5 eV.", "At 633 nm, depending on the polarisation, it reflects 33% across c and 38% along c, a contrast of 5 points.", "Between 0.5 and 5 eV, a small sphere of it in water absorbs with its most prominent peak at 1.64 eV, where its cross-section for each volume is 20 μm² per μm³ and ε is −1.0 + 7.8i for the polarisation that absorbs most. By 5 eV that cross-section has risen further, to 76. The sphere's plasmon needs ε₁ near −3.5 and a small ε₂.", "From 3.26 eV to 4.07 eV, ε₁ is negative for one polarisation and positive for another, and that is the widest of several such stretches. But to count as hyperbolic it has to be larger in size than ε₂ in both, and no such range is 0.05 eV wide. Within that stretch it comes nearest at 3.92 eV, where ε is −1.3 + 10i across c and 0.91 + 11i along c."]}, "run_times": {"this_property": ["r²SCAN single point with independent-particle optics (5 atoms, 600 k-points, 38 empty bands, k·p interpolation between the k-points): 3.1 min on 4 vCPUs (AMD EPYC)."]}}